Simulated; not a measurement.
{"formula": "FeGa2Se4", "space_group": "P-42m", "property": "infrared spectrum", "method": {"name": "r²SCAN, from the harmonic vibrations at Γ and the Born charges, with those charges from Berry phases, and with the electronic permittivity in PBEsol+U (U = 3.5 eV on Fe)", "program": "dft", "known_error": "In our tests of r²SCAN on 200 measured infrared and Raman lines of 41 crystals, half of the frequencies were within 1.6% and nine in ten within 7%, soft ones worst, but no intensity was compared with a measurement; none of those tests was on a magnet."}, "notes": ["By symmetry, the optical modes are 2A1 + B1, seen in Raman spectra alone; 3B2 + 5E, seen in both Raman and infrared spectra; and 2A2, seen in neither.", "Only a few kinds of bond are examined in naming a mode's motion, so it may also stretch others.", "The magnetic order has less symmetry than the atoms, and the modes are averaged over its domains, so any splitting that it causes is left out.", "The lines are at their harmonic, transverse frequencies. Stability away from Γ wasn't calculated. Intensities are areas, averaged over directions and for a mole of the formula as it's written. A relative one has the largest as 100, and is null where symmetry forbids the line. Brackets give the direction of the field that is absorbed. Only the main shares of the kinetic energy are given.", "The remaining notes are on the crystal's structure and ground state.", "r²SCAN can choose the wrong magnetic order, or give one to a crystal that really has none."], "caution": "Some of these results are doubtful; see the notes after them.", "structure": {"cell": {"a": 5.442, "c": 5.73}, "sites": [["Fe", "1a", 0, 0, 0], ["Ga", "2f", 0.5, 0, 0.5], ["Se", "4n", 0.2619, 0.2619, 0.2418]], "relaxed_in": "r²SCAN", "starting_structure": "a calculated one from the Materials Project"}, "values": {"infrared_active_lines": 8, "strongest_line_cm-1": 217, "its_intensity_km_per_mol": 456, "total_intensity_km_per_mol": 1193, "highest_polar_longitudinal_frequency_cm-1": 289, "lines": [{"frequency_cm-1": 77, "symmetry": "E (⊥ c)", "relative_intensity": 3, "raman_active": true, "kinetic_energy": "Se 54%, Ga 24%, Fe 21%"}, {"frequency_cm-1": 81, "symmetry": "A2", "relative_intensity": null, "raman_active": false, "kinetic_energy": "Ga 53%, Se 47%"}, {"frequency_cm-1": 100, "symmetry": "B2 (∥ c)", "relative_intensity": 0, "raman_active": true, "kinetic_energy": "Se 77%, Fe 22%"}, {"frequency_cm-1": 102, "symmetry": "E (⊥ c)", "relative_intensity": 7, "raman_active": true, "kinetic_energy": "Se 67%, Ga 29%"}, {"frequency_cm-1": 153, "symmetry": "A1", "relative_intensity": null, "raman_active": true, "kinetic_energy": "Se 100%"}, {"frequency_cm-1": 198, "symmetry": "A1", "relative_intensity": null, "raman_active": true, "kinetic_energy": "Se 100%"}, {"frequency_cm-1": 200, "symmetry": "B1", "relative_intensity": null, "raman_active": true, "kinetic_energy": "Se 100%", "motion": "stretches Ga–Se"}, {"frequency_cm-1": 217, "symmetry": "E (⊥ c)", "relative_intensity": 100, "raman_active": true, "kinetic_energy": "Ga 54%, Se 44%", "motion": "stretches Ga–Se"}, {"frequency_cm-1": 221, "symmetry": "B2 (∥ c)", "relative_intensity": 24, "raman_active": true, "kinetic_energy": "Fe 66%, Se 33%", "motion": "stretches Fe–Se"}, {"frequency_cm-1": 231, "symmetry": "E (⊥ c)", "relative_intensity": 6, "raman_active": true, "kinetic_energy": "Se 50%, Fe 31%, Ga 19%", "motion": "stretches Fe–Se and Ga–Se"}, {"frequency_cm-1": 235, "symmetry": "A2", "relative_intensity": null, "raman_active": false, "kinetic_energy": "Se 53%, Ga 47%", "motion": "stretches Ga–Se"}, {"frequency_cm-1": 245, "symmetry": "E (⊥ c)", "relative_intensity": 66, "raman_active": true, "kinetic_energy": "Ga 47%, Fe 30%, Se 22%", "motion": "stretches Ga–Se"}, {"frequency_cm-1": 270, "symmetry": "B2 (∥ c)", "relative_intensity": 55, "raman_active": true, "kinetic_energy": "Ga 71%, Se 28%", "motion": "stretches Ga–Se"}]}, "ground_state": {"method": "r²SCAN", "program": "dft", "energy_above_hull_meV_per_atom": 3, "magnetic_order": "antiferromagnetic"}, "notes_on_the_results": {"notes": ["HSE06 gave no electronic permittivity. The response to a field didn't converge with the k-points of our usual mesh, and no finer one was run. So PBEsol stood in for HSE06, with a U of 3.5 eV on Fe. In our tests PBEsol+U's value was 8 to 34% above HSE06's in seven magnets, and 81% in one with a narrow gap, so it doesn't compare well with another crystal's in HSE06.", "The Born charges, as means over directions and each element's atoms, are 1.54 for Fe, 2.60 for Ga and −1.69 for Se. A line's dipole needn't follow from the mean Born charges, since their principal values run from −2.32 to −0.79 for Se.", "The remaining notes are on the crystal's structure and ground state.", "Without a U, the gap in r²SCAN of a compound with moments on an open d shell can be several times too narrow."]}, "run_times": {"this_property": ["r²SCAN finite-difference Γ-point phonons with their ground state (14 atoms, 64 k-points, spin-polarised): 12 min on 16 vCPUs (AMD EPYC).", "r²SCAN single point with Berry-phase polarisation, 13 runs (14 atoms, 175 k-points, spin-polarised): 1.7 to 5.0 min each on 16 vCPUs (AMD EPYC), summing to 50 min.", "HSE06 single point (14 atoms, 24 k-points, spin-polarised): 34 s on 16 vCPUs (AMD EPYC).", "HSE06 DFPT permittivity and Born charges with their ground state (14 atoms, 24 k-points, spin-polarised): 63 min on 32 vCPUs (AMD EPYC).", "PBEsol+U single point, 5 runs (14 atoms, spin-polarised): from 10 s (16 k-points, light settings) to 39 s (128 k-points) on 4 vCPUs (AMD EPYC), summing to 92 s.", "PBEsol+U search for the lowest filling of the orbitals, 2 runs (14 atoms, 8 k-points, spin-polarised, light settings): 7 to 25 s each on 4 vCPUs (AMD EPYC).", "PBEsol+U single point with band energies, 2 runs (14 atoms, 128 k-points, spin-polarised): 20 s (bands at 20 k-points) and 39 s (bands at 58 k-points) on 16 vCPUs (AMD EPYC).", "PBEsol+U DFPT permittivity and Born charges with their ground state (14 atoms, 64 k-points, 576-point k-mesh for the field's response in a reduced basis, spin-polarised): 9.4 min on 32 vCPUs (AMD EPYC).", "Together these used 55 vCPU-hours."]}}